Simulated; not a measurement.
{"formula": "Rh8Ir2Pt", "space_group": "C2/m", "property": "Bader charges", "method": {"name": "r²SCAN, with Bader's analysis of the density", "program": "our DFT code", "known_error": "In our tests on over 100 crystals, our DFT code's and VASP's mean charges of an element differed by 0.01 e in the median, and by about 0.3 e at most, in perchlorates, where our DFT code's match a calculation with all the electrons."}, "notes": ["A Bader charge is not an oxidation state: in a salt it's usually smaller, and in an alloy it also counts how the atoms share the space.", "Our own script averages the atoms' charges, and gives any maximum of the density on a bond between two like atoms of a non-metal or metalloid to those atoms.", "Electrons between the atoms, as in an electride, count as an atom's unless the density has a maximum there.", "The values leave out spin–orbit coupling."], "structure": {"cell": {"a": 13.781, "b": 3.816, "c": 6.041, "beta": 105.16}, "sites": [["Rh", "4i", 0.0921, 0, 0.4591], ["Rh", "4i", 0.1832, 0, 0.9096], ["Rh", "4i", 0.362, 0, 0.8126], ["Rh", "4i", 0.4527, 0, 0.2745], ["Ir", "4i", 0.2719, 0, 0.3637], ["Pt", "2a", 0, 0, 0]], "relaxed_in": "r²SCAN", "starting_structure": "a calculated one from the Alexandria database"}, "values": {"mean_charges_e": {"Rh": 0.07, "Ir": -0.1, "Pt": -0.33}, "mean_basin_volumes_Å3": {"Rh": 13.5, "Ir": 14.9, "Pt": 15.9}}, "ground_state": {"method": "r²SCAN", "program": "our DFT code", "energy_above_hull_meV_per_atom": 1, "magnetic_order": "none"}, "run_times": {"this_property": ["Our DFT code, r²SCAN single point with Bader charges (11 atoms, 600 k-points): 22 s on 16 vCPUs (Intel Xeon)."]}}